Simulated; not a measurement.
{"formula": "PrZn3P3", "space_group": "P6_3/mmc", "property": "quasiparticle band gap", "method": {"name": "G₀W₀ from HSE06, without phonons or spin–orbit coupling", "program": "our DFT code", "known_error": "In our tests on six crystals whose gaps in r²SCAN are too narrow to start from, G₀W₀ from HSE06 without spin–orbit coupling was 0.1 to 0.5 eV wider than the measured gap."}, "notes": ["The 4f electrons of Pr are held in the core, so this is the gap between the other bands, and any 4f level inside it is missed. There is no harder PAW file with that core, so every run has the usual one for Pr.", "Our DFT code gives the quasiparticle levels, and our own scripts extrapolate them in plane waves and k-points and interpolate them onto a denser mesh of k-points.", "The remaining notes are on the crystal's structure and ground state.", "Pr is calculated as trivalent, with its 4f electrons held in the core, so their moment and levels are left out. Its PAW file is pslibrary's, regenerated with an added f projector that was set by agreement with VASP."], "values": {"band_gap_eV": 0.71, "gap_type": "indirect", "valence_top_at": "Γ", "conduction_bottom_at": "M", "least_direct_gap_eV": 1.9, "least_direct_gap_at": "Γ", "numerical_error_eV": 0.09, "quasiparticle_weight_at_valence_top": 0.78, "quasiparticle_weight_at_conduction_bottom": 0.79, "gap_between_the_same_states_in_HSE06_eV": 0.45, "gap_between_the_same_states_with_bare_exchange_eV": 5.4}, "structure": {"cell": {"a": 4.032, "c": 20.11}, "sites": [["Pr", "2a", 0, 0, 0], ["Zn", "2c", "1/3", "2/3", 0.25], ["Zn", "4f", "1/3", "2/3", 0.6308], ["P", "2d", "1/3", "2/3", 0.75], ["P", "4f", "1/3", "2/3", 0.0895]], "relaxed_in": "r²SCAN", "starting_structure": "a measured one from the Crystallography Open Database"}, "ground_state": {"method": "r²SCAN", "program": "our DFT code", "energy_above_hull_meV_per_atom": 0, "band_gap_eV": 0.14, "magnetic_order_without_4f_moments": "none"}, "notes_on_the_results": {"notes": ["On 54 k-points, with the screening and the empty bands cut off at 100 eV, G₀W₀'s gap is an unconverged 0.64 eV. Extrapolating the mesh, from 25 and 54 points, changes that by +0.02 eV. Extrapolating the basis, by runs with harder PAW files and cutoffs of up to 260 eV on a coarser mesh, and by a remainder that is fitted to higher cutoffs in small cells, changes it by +0.06 eV. An edge lies between the mesh's points, where the correction is interpolated. The numerical error is about ±0.09 eV, mostly from interpolating between the mesh's k-points."]}, "run_times": {"this_property": ["Our DFT code, G₀W₀@HSE06 quasiparticle energies with their ground state, 5 runs (14 atoms): from 24 s (4 k-points, 1,448 bands, 165 eV screening cutoff) to 66 s (4 k-points, 2,781 bands, 260 eV screening cutoff) on 16 vCPUs, summing to 3.8 min.", "Our DFT code, G₀W₀@HSE06 quasiparticle energies with their ground state (14 atoms, 4 k-points, 705 bands, 100 eV screening cutoff): 23 s on 4 vCPUs (Intel Xeon).", "Our DFT code, r²SCAN single point with band energies (14 atoms, 128 k-points, bands at 14 k-points): 19 s on 4 vCPUs (Intel Xeon).", "Together these used 64 vCPU-minutes."]}}